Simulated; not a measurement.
{"property": "local vibrational modes of a defect", "host": "bulk 2H-MoS₂", "formula": "MoS2", "defect": "a vacancy of S paired with an interstitial H", "symbol": "v_S–H_i", "charge": "+1", "space_group_of_the_host": "P6_3/mmc", "series": ["Local modes of an interstitial H paired with another defect, in bulk 2H-MoS₂", "Local modes of v_S–H_i in bulk 2H-MoS₂, by charge", "Local modes of v_S–H_i(+1) across hosts"], "method": "Every value is calculated by DFT, and not measured, in the plane-wave PAW program VASP 6.6.1, and is in the meta-GGA r²SCAN unless it's under another method's name. The cell has 72 sites, on the measured lattice (Physical Review B 65, 0921051, 2002), with one mean-value k-point, a cutoff of 500 eV and the PAW files H_GW, Mo_sv_GW and S_GW. Its charge has a uniform background, and its forces no correction for that. Each run began with a rough one in PBEsol, from neutral atoms, whose mismatch in charge can set off a BRMIX warning there. The form and spin that it starts from were the lowest at this charge in HSE06, in a search of many sites, shapes and spins in our DFT code, on an earlier build, in which this charge is stable for some Fermi levels. That leaves out states whose carrier spreads into the host's bands. Such a search misses a lower form in about 4% of cases. r²SCAN relaxed that start, and moved the light atom (H#1) by ±0.02 Å along three axes. The other force constants began as the perfect supercell's in r²SCAN, with guessed springs for new bonds. Those that a local mode needs were then calculated, by further moves along it, until at least 95% of it lay along calculated moves. That analysis is by our own code. To compare methods, the screened hybrid HSE06 and the GGAs PBEsol and RPBE were each set to relax the defect in that cell, and to move it there along the highest of those modes, up to three (only the highest of a degenerate set), allowing for a small change in their shape. All keep that one lattice. Each method's own would change its values. There is no dispersion term, spin–orbit coupling, temperature or zero-point expansion of the lattice.", "lab_check": "For modes of H, r²SCAN passed a check against 43 measured lines, mostly stretches, in Si, Ge, III–V and II–VI compounds and oxides. Taking the anharmonic fundamental where one is given, it was 3.3% off on average and 12% at worst, and its changes between defects in one host were 15% off, with the right sign in all 61 that were over 3%. Ten of those stretches have only a harmonic value, which was 5% too high on average. With the same anharmonic shifts, HSE06 was about 4% off (mostly too high), PBEsol 6% (mostly too low) and RPBE 3%. Over both H and heavier atoms, 45 isotope shifts were 4.6% off. Most of the measured lines were read in abstracts, reviews and tables, and no mode in a gap of the host's bands was among them.", "known_error": "In 95 defects in oxides, nitrides and other crystals with wide gaps, a cell of about twice this size changed local modes by 0.5% on average and 2.6% at most, but for one that relaxed otherwise. A 2×2×2 k-mesh changed those of about 120 defects by 0.2% on average and 3% at most. Harder PAW files at 950 eV changed 115 defects' modes by 0.5% on average and 7% at most. Moving every atom changed three defects' by at most 0.2%. A mode near a band's edge can count as local in one cell and not in another, and one can be missed if it's weakly localised, above all in a gap, or if it lies mostly on a displaced neighbour. Under 1,000 cm⁻¹ HSE06's values, which come from its forces, are now and then rough. ", "definitions": "A local mode here lies outside the perfect crystal's phonon bands (over 1% above their top, or in a gap and 2.5% clear of them), and has at least 30% of its kinetic energy on the light atoms and their neighbours. The defect's other atoms may have modes of their own, which are given apart, and only where they were calculated and lie over 2% above the bands. The point group is that of the atoms within about 3 Å of the defect, to 0.05 Å. Modes that it makes degenerate are given as one, at their mean, since the cell's shape and its k-points can split them, and can lower the point group too. Wavenumbers are harmonic unless they're called anharmonic, and are for each element's commonest isotope. Whether a mode shows in infrared absorption or Raman scattering isn't calculated. A light atom's force constants and own wavenumbers are with every other atom held, along its three principal axes, and aren't lines of a spectrum. Its quartiles are those of the wavenumbers among which its kinetic energy along that axis is shared once all atoms move. Inside the host's bands these are rough, since they rest mostly on the perfect crystal's force constants, and are no sharp lines. A small v is a vacancy.", "notes": ["In the search this charge was stable over less than 0.15 eV of Fermi levels in HSE06 and not stable in r²SCAN, so it may not occur in equilibrium."], "structure_in_r²SCAN": {"shape": "One H lies between the sites, with 3 Mo at 2.04 to 2.05 Å. A 3-fold site of S is empty, 0.59 Å from the H.", "point_group": "C3v", "atoms_Å": {"H#1": "0.000 0.000 0.000", "Mo#2": "0.000 -1.781 -0.996", "Mo#3": "1.547 0.920 -0.980", "Mo#4": "-1.547 0.920 -0.981"}, "largest_force_left_eV/Å": 0.01}, "electrons_in_r²SCAN": {"net_spin_μB": 0, "least_gap_within_one_spin_at_the_k_point_eV": 0.49, "energies_of_other_net_spins_above_it_unrelaxed_eV": {"2 μB": 0.45}}, "top_of_the_host's_phonon_bands_in_r²SCAN": "476 cm⁻¹, from the force constants of a perfect cell of 120 sites. Those lack the long-range field of the longest longitudinal optical waves, which may lie higher, or in a gap. Without that field a gap among the optical bands can also close, and a mode in it then isn't listed.", "local_modes": [{"r²SCAN_wavenumber_cm⁻¹": 1056, "degeneracy": 1, "lies": "122% above the host's phonon bands", "shares_of_its_kinetic_energy": {"H#1": 0.99}, "moves_for_a_longest_of_1": {"H#1": "0.00 0.01 1.00"}, "changes_of_bonds_with_those_moves": {"H#1–Mo#2": 0.5, "H#1–Mo#3": 0.48, "H#1–Mo#4": 0.48}, "direction_of_H#1's_move": "0° from the c axis", "isotopes_in_r²SCAN": [{"change": "D in place of H at H#1", "wavenumber_cm⁻¹": 750, "shift_cm⁻¹": -306.2, "ratio_of_H's_to_D's": 1.408}], "by_method_cm⁻¹": {"r²SCAN": 1056, "HSE06": 1075, "PBEsol": 1019, "RPBE": 1036}, "methods'_range_as_%_of_their_mean": 5.3}, {"r²SCAN_wavenumber_cm⁻¹": 778, "degeneracy": 2, "split_in_this_cell_into_cm⁻¹": [782, 774], "lies": "64% above the host's phonon bands", "shares_of_its_kinetic_energy": {"H#1": 0.99}, "isotopes_in_r²SCAN": [{"change": "D in place of H at H#1", "wavenumber_cm⁻¹": 554, "shift_cm⁻¹": -224.3, "ratio_of_H's_to_D's": 1.405}], "by_method_cm⁻¹": {"r²SCAN": 782, "HSE06": 794, "PBEsol": 786, "RPBE": 781}, "methods'_range_as_%_of_their_mean": 1.6}], "light_atoms_in_r²SCAN": [{"atom": "H#1", "neighbours_Å": {"Mo#2": 2.041, "Mo#3": 2.049, "Mo#4": 2.05}, "principal_axes": [{"axis": "0.00 0.01 1.00", "force_constant_eV/Å²": 4.11, "own_wavenumber_cm⁻¹": 1053, "quartiles_cm⁻¹": [1060, 1060, 1060]}, {"axis": "1.00 0.05 0.00", "force_constant_eV/Å²": 2.25, "own_wavenumber_cm⁻¹": 779, "quartiles_cm⁻¹": [780, 780, 780]}, {"axis": "-0.05 1.00 -0.01", "force_constant_eV/Å²": 2.2, "own_wavenumber_cm⁻¹": 771, "quartiles_cm⁻¹": [770, 770, 770]}], "harmonic_zero_point_energy_saved_by_D_meV": 47}], "bonds_by_method_Å": {"mean from H#1 to Mo#2, Mo#3 and Mo#4": {"r²SCAN": 2.047, "HSE06": 2.051, "PBEsol": 2.045, "RPBE": 2.048}}, "host_crystal": {"primitive_cell_Å": ["3.1690 0.0000 0.0000", "-1.5845 2.7444 0.0000", "0.0000 0.0000 12.3240"], "supercell_matrices": {"72 sites": [[2, 4, 0], [2, -2, 0], [-1, 0, -1]]}}, "run_times": ["r²SCAN relaxation, force constants and local modes, in VASP, in the small cell (72 atoms): 1,076 s on 16 vCPUs (AMD EPYC).", "HSE06 relaxation and displacements, in VASP, in the small cell (72 atoms): 3,767 s on 32 vCPUs (Intel Xeon).", "PBEsol relaxation and displacements, in VASP, in the small cell (72 atoms): 594 s on 16 vCPUs (Intel Xeon).", "RPBE relaxation and displacements, in VASP, in the small cell (72 atoms): 810 s on 16 vCPUs (AMD EPYC).", "r²SCAN single point at another spin, in VASP, in the small cell (72 atoms): 268 s on 16 vCPUs (Intel Xeon)."]}